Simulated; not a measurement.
{"formula": "Ca5Sn2As6", "space_group": "Pbam", "property": "a calculation that gave no result", "of": {"calculation": "a search for hops corrected by DFT", "settings": {"ion": "Ca", "by": "interstitial", "directions": 3}}, "method": {"name": "a search for hops corrected by DFT, for the crystal as relaxed in r²SCAN+rVV10", "program": "UPET 0.3.1, and the DFT code"}, "caution": "The crystal's structure or ground state is in some doubt; see the notes after the results.", "structure": {"cell": {"a": 11.806, "b": 13.577, "c": 4.124}, "sites": [["Ca", "2a", 0, 0, 0], ["Ca", "4g", 0.1234, 0.2396, 0], ["Ca", "4g", 0.128, 0.5656, 0], ["Sn", "4h", 0.2141, 0.8927, 0.5], ["As", "4g", 0.1259, 0.7982, 0], ["As", "4h", 0.0674, 0.3877, 0.5], ["As", "4h", 0.1693, 0.0808, 0.5]], "relaxed_in": "r²SCAN+rVV10", "starting_structure": "a calculated one from the Materials Project"}, "ground_state": {"method": "r²SCAN+rVV10", "program": "dft", "energy_above_hull_meV_per_atom": 0, "magnetic_order": "none"}, "notes_on_the_results": {"notes": ["No barrier is given for interstitial Ca in all three directions, since DFT didn't settle the saddle in 10 steps from the learned potential's structure. The search ran in the learned potential PET-MAD, in a supercell of 78 atoms that repeats every 11.8 Å, with the crystal's lattice held. The interstitial is made by adding Ca²⁺, against a uniform background charge. As the potential relaxes it in this supercell, without DFT, the interstitial can rest in several forms. Form A is at (0.38, 0.19, 0.50), with 4 As at 2.71 to 2.89 Å, 2 Ca at 3.15 Å and 1 Sn at 3.15 Å. Form B, which is 0.39 eV higher, is at (0.47, 0.27, 0.50), with 4 As at 2.63 to 2.93 Å, 1 Sn at 2.97 Å and 2 Ca at 3.09 Å. Energies are counted from the interstitial's lowest form, and the potential's values, in the same supercell, are in brackets. Those values, all of the potential's other figures below and the lengths of the hops come from structures that the potential relaxed and DFT didn't. The interstitial's hops calculated in r²SCAN+rVV10 are one from form A to form A, of 5.91 Å in the ab plane, with its saddle at 1.65 eV (1.57); one from form A to form A, in which 2 atoms move together, by 5.00 and 2.66 Å, at 1.65 eV (1.57); one from form A to form B, in which 2 atoms move together, by 5.40 and 2.66 Å, at 1.65 eV (1.57); one from form A to form B, in which 2 atoms move together, by 3.70 and 2.76 Å, at 1.74 eV (1.71); one from form B to form B, in which 2 atoms move together, by 4.59 and 2.76 Å, at 1.74 eV (1.71); another from form B to form B, in which 2 atoms move together, by 4.59 and 2.76 Å, at 1.74 eV (1.72); one from form A to form A, in which 2 atoms move together, by 3.70 and 3.70 Å, at 1.74 eV (1.71); one from form B to form B, of 5.94 Å in the ab plane, at 1.80 eV (1.83); one from form A to form B, of 4.84 Å in the ab plane, at 1.80 eV (1.87); one from form A to form B, in which 2 atoms move, but not in step, by 5.62 and 2.66 Å, at 1.80 eV (1.87); one from form A to form B, in which 2 atoms move together, by 5.00 and 3.69 Å, at 2.13 eV (2.01); another from form A to form A, in which 2 atoms move together, by 5.00 and 2.66 Å, at 2.13 eV (1.99); one from form A to form B, in which 2 atoms move together, by 6.00 and 2.66 Å, at 2.94 eV (2.14). DFT's steps broke off before they had settled the saddle at 2.94 eV, so that energy is only the last step's, and is no result. The potential's own energies, on structures that it relaxed and DFT didn't, give 1.71 eV in this supercell. Taken as they stand, DFT's give a path in all three directions at 1.74 eV. That figure comes from a run that broke down, so it is no result. The potential's own figures are also in doubt, since the top of a hop that may decide the barrier changes from 0.67 to 0.33 eV between supercells of 78 and 312 atoms. Within one search, any second potential only recalculates the energies, with no atom moved, and its figures aren't given here.", "The remaining notes are on the crystal's structure and ground state.", "At its size, the gap in r²SCAN+rVV10 is typically 20 to 40% too narrow, by our tests, and can be under half the real one."]}, "run_times": {"this_calculation": ["The learned potential PET-MAD, relaxations and nudged elastic bands for an interstitial's hops, then single points of the smaller cell in PET-OMat (79 atoms, at least 23 paths, minima and saddles relaxed again with 313 atoms): 67 min on 16 vCPUs (AMD EPYC).", "The learned potential PET-MAD, finite-difference Hessian to precondition DFT's steps, 14 runs (79 atoms): 53 to 77 s each on 4 vCPUs (AMD EPYC), summing to 15 min.", "r²SCAN+rVV10 single point, 37 runs (79 atoms, 2 k-points, charged cell): 10 to 40 s each on 16 vCPUs, summing to 14 min.", "Together these used 23 vCPU-hours."]}}